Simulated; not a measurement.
{"formula": "Sc2SbSe", "space_group": "R-3m", "property": "relaxed structure and formation energy", "method": {"name": "r²SCAN", "program": "dft", "known_error": "On compounds other than oxides and halides in our tests, it missed measured formation enthalpies by 0.06 eV per atom and volumes by 1.6% on average. Its competing phases and elements may have used any of our builds. Put on one zero, their energies agreed within 0.13 meV per atom in nine of ten, but about one magnetic run in fifty ended in another state."}, "notes": ["A learned potential took the relaxation's first steps, and DFT finished it. No distortion of lower symmetry was looked for, except any that an order of spins or orbitals brings, so the crystal may be unstable against one.", "The values with spin–orbit coupling rest on a further run, with no atom moved. All the others leave it out.", "The hull is built from a list of measured and predicted phases of these elements, in the same method. Most of those were relaxed by a learned potential and then loosely by DFT, which in a few left the potential's cell as it was.", "In our tests the cohesive energies of 22 transition metals missed by 0.4 eV per atom on average, and a compound carries its elements' errors in proportion.", "The states at the Fermi level are averaged over about 0.1 eV.", "The formation energy is relative to hcp Sc (ferromagnetic in r²SCAN, unlike the real metal; the moments lower that metal by about 40 meV per Sc atom), rhombohedral Sb and trigonal Se."], "values": {"formation_energy_eV_per_atom": -1.456, "energy_above_hull_meV_per_atom": 38, "cohesive_energy_eV_per_atom": 4.74, "band_gap_eV": 0.0, "states_at_fermi_level_per_eV_per_atom": 0.49, "unenhanced_sommerfeld_coefficient_mJ_per_K2_per_mol_of_atoms": 1.16, "density_g_per_cm3": 5.28, "volume_Å3_per_atom": 22.84, "magnetic_order": "none", "formation_energy_with_spin_orbit_eV_per_atom": -1.455, "band_gap_with_spin_orbit_eV": 0.0, "states_at_fermi_level_with_spin_orbit_per_eV_per_atom": 0.49, "dimensions_of_bonding": 3, "is_polar": false, "nearest_neighbours_Å": {"Sc–Se": 2.79, "Sc–Sb": 2.89}, "neighbours": {"Sc": "3 Se at 2.79 Å and 3 Sb at 2.89 Å", "Sb": "6 Sc at 2.89 Å [octahedron]", "Se": "6 Sc at 2.79 Å [SeSc₆ octahedron]"}, "shortest_distances_of_other_pairs_Å": {"Sc–Sc": 3.88}, "lowest_mixture_of_other_formulas": [{"formula": "Sc6Sb5Se", "space_group": "C2/m", "share_of_atoms": 0.6, "formation_energy_eV_per_atom": -1.242, "structure_is_from": "Alexandria"}, {"formula": "ScSe", "space_group": "P6_3/mmc", "share_of_atoms": 0.4, "formation_energy_eV_per_atom": -1.836, "structure_is_by_analogy": true}], "energy_above_that_mixture_meV_per_atom": 23}, "structure": {"cell": {"a": 4.001, "c": 19.772}, "sites": [["Sc", "6c", 0, 0, 0.2456], ["Sb", "3a", 0, 0, 0], ["Se", "3b", 0, 0, 0.5]], "relaxed_in": "r²SCAN", "before_relaxation": {"source": "a calculated one from the Alexandria database", "space_group": "R-3m", "cell": {"a": 4.003, "c": 19.866}, "sites": [["Sc", "6c", 0, 0, 0.2448], ["Sb", "3a", 0, 0, 0], ["Se", "3b", 0, 0, 0.5]]}}, "notes_on_the_results": {"notes": ["Through its 3 Se, Sc shares edges with 3 Sc, and corners with 9 Sc (Sc–Se–Sc 92 to 180°). That count leaves out Sb.", "The crystal lies 38 meV per atom above another structure of this formula, one built by analogy with a form of Sc₂SbS, in space group Pnma. That structure has a formation energy of −1.494 eV per atom and 23.4 Å³ per atom, and is listed with 16 atoms in its primitive cell. On its own mesh of k-points, that structure's gap is zero in r²SCAN.", "The ScSe in the mixture lies 33 meV per atom below a measured form, which is in space group Fm-3m (COD 1537916).", "No lower state came from starting with parallel spins."]}, "run_times": {"relaxation_and_ground_state": ["The learned potential PET-MAD, first guess at the structure, which DFT may not use (4 atoms): 12 s on 4 vCPUs (AMD EPYC).", "r²SCAN single point, 4 runs (4 atoms): from 5 s (392 k-points, light settings) to 7 s (392 k-points, spin-polarised, light settings) on 4 vCPUs (AMD EPYC), summing to 26 s.", "r²SCAN relaxation (4 atoms, 500 k-points, 5 steps): 13 s on 4 vCPUs (AMD EPYC).", "r²SCAN relaxation (4 atoms, 2,704 k-points, 3 steps): 10 s on 16 vCPUs (AMD EPYC).", "r²SCAN single point with band energies (4 atoms, 500 k-points, bands at 213 k-points): 10 s on 4 vCPUs (AMD EPYC).", "r²SCAN single point with density of states (4 atoms, 1,372 k-points): 12 s on 4 vCPUs (AMD EPYC).", "r²SCAN+SOC single point with density of states (4 atoms, 1,372 k-points): 13 s on 16 vCPUs (AMD EPYC).", "Together these used 11 vCPU-minutes."]}}